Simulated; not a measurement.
{"formula": "Mg3Bi2", "space_group": "P-3m1", "property": "the elastic constants, and the bulk, shear and Young's moduli, in a hybrid", "method": {"name": "small strains in a hybrid, starting from the crystal as relaxed in r²SCAN0", "program": "dft", "run_in": "r²SCAN0", "as_run": ["The DFT code strained the relaxed crystal in r²SCAN0. Its stresses are corrected for a coarse k-mesh by runs of r²SCAN."], "in_general": "The crystal is strained slightly along each independent direction, in the hybrid that relaxed it and its own magnetic order. Each cell's atoms are relaxed on a coarse k-mesh, and r²SCAN's change of stress on a fine one corrects for that, except in a magnetic or correlated insulator, or where a strain nearly closes r²SCAN's gap. The moduli are Hill's means at 0 K. The DFT code relaxes the crystal and each strained cell's atoms, and gives the stresses. Our own scripts combine them and fit the constants.", "caveats": ["Those differ slightly, which adds to the error of any difference between the runs, and can by itself fail a check."]}, "notes": ["The DFT code strained the relaxed crystal in r²SCAN0. Its stresses are corrected for a coarse k-mesh by runs of r²SCAN."], "values": {"bulk_modulus_in_GPa": 43, "shear_modulus_in_GPa": 17, "Young's_modulus_in_GPa": 46}, "structure": {"cell": {"a": 4.644, "c": 7.357}, "sites": [["Mg", "1a", 0, 0, 0], ["Mg", "2d", "1/3", "2/3", 0.3693], ["Bi", "2d", "1/3", "2/3", 0.775]], "relaxed_in": "r²SCAN0", "starting_structure": "a calculated one from the Materials Project"}, "notes_on_the_results": {"notes": ["Elastic constants in GPa (atoms relaxed under strains of about 1%, x along a and y in the plane of a and b): C₁₁ = 74.9, C₁₂ = 37.4, C₁₃ = 21.1, C₃₃ = 82.5, C₄₄ = 14.6, C₁₄ = −7.6.", "A polycrystal, by Hill's mean: bulk modulus 43.5 GPa, shear modulus 17.2 GPa, Young's modulus 45.6 GPa, Poisson's ratio 0.33.", "Held at the hybrid's lattice and not its own, and with its atoms relaxed, r²SCAN gives a bulk modulus of 43.7 GPa and a shear modulus of 18.5 GPa."]}, "run_times": {"this_calculation": ["r²SCAN relaxation in a fixed cell for the elastic constants, 5 runs (5 atoms, 2,025 k-points): from 31 s (4 steps) to 2.4 min (5 steps) on 16 vCPUs, summing to 7.0 min.", "r²SCAN0 relaxation in a fixed cell for the elastic constants, 4 runs (5 atoms, 75 k-points, 2 steps): 15 to 50 s each on 16 vCPUs, summing to 97 s.", "r²SCAN single point for the elastic constants, 4 runs (5 atoms, 75 k-points): 7 to 9 s each on 4 vCPUs (Intel Xeon), summing to 32 s.", "r²SCAN single point for the elastic constants, 4 runs (5 atoms, 2,025 k-points): 7 to 17 s each on 16 vCPUs, summing to 48 s.", "Together these used 2.5 vCPU-hours."]}}